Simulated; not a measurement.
{"formula": "NaVH3BP2O10", "space_group": "C2/c", "property": "refractive index and optical absorption", "method": {"name": "r²SCAN+U by independent particles, moved to HSE06's gap, without excitons, local fields, phonons or spin–orbit coupling", "program": "dft", "known_error": "We have no test on magnets, and in our tests on 54 other crystals with direct gaps over 1.2 eV, it missed the refractive index measured below the gap by 3% on average."}, "notes": ["In a magnet one shift for all transitions is crude, and those within an ion's own shell, which colour many such crystals, are missing.", "The onsets share the error of HSE06's gap. In our tests on seven magnetic oxides of Ti or V, HSE06's gap was 0.9 to 2.2 eV wider than the measured one.", "Coordinates of k are in the reciprocal axes of the conventional cell.", "The remaining notes are on the crystal's structure and ground state.", "In our tests on oxides, the gap in r²SCAN with a U missed measured ones by 0.5 eV on average, and was about as often too wide as too narrow.", "r²SCAN+U can choose the wrong magnetic order, or give one to a crystal that really has none."], "caution": "Some of these results are doubtful; see the notes after them.", "values": {"refractive_index_at_long_wavelengths": 1.63, "electronic_permittivity": 2.66, "refractive_index_at_589_nm": 1.65, "refractive_index_at_589_nm_by_polarisation": {"at 44° from a": 1.62, "along b": 1.65, "at 18° from c": 1.67}, "birefringence_at_long_wavelengths": 0.052, "birefringence_at_589_nm": 0.055, "abbe_number": 60, "onset_of_direct_absorption_at_1_per_μm_eV": 4.82, "onset_above_band_gap_eV": 1.34, "onset_of_direct_absorption_at_10_per_μm_eV": 5.48, "direct_absorption_at_589_nm_per_μm": 0, "efficiency_of_an_ideal_solar_cell_0.5_μm_thick_by_direct_absorption_percent": 0.0}, "structure": {"cell": {"a": 10.396, "b": 8.25, "c": 9.13, "beta": 116.09}, "sites": [["Na", "4e", 0, 0.1338, 0.25], ["V", "4c", 0.25, 0.25, 0], ["H", "4d", 0.25, 0.25, 0.5], ["H", "8f", -0.0146, 0.3251, 0.9233], ["B", "4e", 0, 0.5263, 0.25], ["P", "8f", 0.2217, 0.0687, 0.6758], ["O", "8f", 0.0588, 0.3759, 0.8998], ["O", "8f", 0.1122, 0.4182, 0.2511], ["O", "8f", 0.1613, 0.197, 0.5386], ["O", "8f", 0.171, 0.102, 0.1115], ["O", "8f", 0.1721, 0.1047, 0.8063]], "relaxed_in": "r²SCAN+U (U = 1 eV on V)", "starting_structure": "a measured one from the Crystallography Open Database"}, "ground_state": {"method": "r²SCAN+U", "program": "dft", "energy_above_hull_meV_per_atom": 0, "magnetic_order": "antiferromagnetic"}, "notes_on_the_results": {"notes": ["Every transition is moved up by 1.72 eV, which makes the least direct gap 3.51 eV, as in HSE06. The band gap in HSE06 is 3.48 eV, and without phonons nothing is absorbed between the two.", "The transition across r²SCAN+U's least direct gap, at the zone-boundary point k = (1, 0, 0), is forbidden or nearly so: its Kane energy 2|p|²/m is under 0.01 eV. No transition at that point up to 3.0 eV higher has a mean Kane energy of 1 eV.", "Direct absorption that is under 1 per μm, but can still matter in a thick piece, begins at the least direct gap of 3.51 eV.", "Some polarisation reaches 1 per μm at 4.81 eV, but from 4.89 to 5.39 eV none does, and only at 5.43 eV do they all. The first polarisation lies nearly perpendicular to the ab plane and the last at 56° from a, 40° apart. In between, the strongest absorption falls back to 0.00 per μm, at 5.03 eV.", "Up to 11 eV, the mean ε₂, smoothed, has 6 peaks, of which the lowest in energy and the most prominent are 1.1 at 5.6 eV, 0.68 at 6.9 eV, 1.3 at 8.8 eV and 1.2 at 9.5 eV.", "A weaker band lies below the main absorption, and the onset at 1 per μm may be either's."]}, "run_times": {"this_property": ["HSE06 single point with band energies (36 atoms, 30 k-points, bands at 4 k-points, spin-polarised): 85 s on 16 vCPUs (AMD EPYC).", "r²SCAN+U single point with independent-particle optics, 2 runs (36 atoms, 128 k-points, spin-polarised): 2.1 min (1 k-point for the optics, 57 empty bands) and 42 min (97 empty bands) on 16 vCPUs (AMD EPYC).", "Together these used 12 vCPU-hours."]}}